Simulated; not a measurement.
{"formula": "Zr2RuIn", "space_group": "P2/m", "property": "optical response and colour of a metal", "method": {"name": "r²SCAN", "program": "dft", "known_error": "In our tests on 21 metals, its reflectance near 633 nm missed the measured one by 4 percentage points in the median, but by 19 to 28 in copper, TiN and AuAl₂, and in an earlier test by 38 in VN."}, "notes": ["The spectrum is that of independent particles, without local fields or spin–orbit coupling. The free electrons' damping isn't calculated, but taken as 0.1 eV. The transitions between bands are smeared by 0.1 eV, and their lifetimes, which would smooth peaks and dips, are left out.", "A reflectance is a flat surface's at normal incidence, and the colour is that of its mirror reflection in daylight. They and ε are means over polarisations. The film is free-standing and has that mean ε, and the sunlight is AM1.5G. The sphere is far smaller than the wavelength, and a value for a range is a mean over photon energy.", "The lowest plasmon is taken as the first energy at which ε₁ rises through zero with an ε₂ under 2, or under 5 if that zero is sharp. The strongest peak of energy loss can lie far higher. Over 8 eV ε₁ often grazes zero, so the plasmon can be many eV wide, and another zero could have counted. Its energy hasn't been tested against measurement."], "values": {"unscreened_plasma_energy_of_free_electrons_eV": 3.35, "least_unscreened_plasma_energy_over_polarisations_eV": 2.82, "polarisation_of_plasmon_and_onset": "in the direction in which the crystal conducts best", "lowest_plasmon_eV": 12.55, "interband_onset_eV": null, "reflectance_percent": {"450 nm": 51, "550 nm": 55, "633 nm": 58, "650 nm": 58}, "permittivity_at_633_nm": {"ε1": 1.4, "ε2": 28}, "interband_ε2": {"0.5 eV": 50, "0.75 eV": 31, "1 eV": 27, "1.25 eV": 31, "1.5 eV": 34, "2 eV": 27, "3 eV": 18, "5 eV": 14}, "colour_CIELAB": {"L*": 79, "a*": 1, "b*": 3, "C*": 4}, "sunlight_absorbed_by_an_opaque_piece_percent": 43, "daylight_through_a_10_nm_film_percent": 18, "width_of_hyperbolic_range_eV": 0.0, "absorption_of_a_small_sphere_in_water_um2_per_um3": {"400 to 700 nm": 11, "700 to 1350 nm": 3.5}, "mean_interband_ε2_from_800_to_2500_nm": 32}, "structure": {"cell": {"a": 3.18, "b": 3.169, "c": 7.916, "beta": 91.61}, "sites": [["Zr", "2m", 0.4818, 0, 0.2113], ["Ru", "1b", 0, 0.5, 0], ["In", "1f", 0, 0.5, 0.5]], "relaxed_in": "r²SCAN", "starting_structure": "a calculated one from the Alexandria database"}, "ground_state": {"method": "r²SCAN", "program": "dft", "energy_above_hull_meV_per_atom": 93, "magnetic_order": "none"}, "notes_on_the_results": {"notes": ["The free electrons' plasma energy is 3.35 eV (3.9 at 6° from c, 3.3 along b and 2.8 nearly perpendicular to the bc plane). The plasmon is given for light polarised in the direction in which the crystal conducts best. That polarisation's ε₁ first rises through zero at 0.74 eV, but with an ε₂ of 27 that is too damped to count as a plasmon. The lowest zero that is sharp, or has little loss, is the plasmon at 12.55 eV.", "Up to 8 eV, the mean ε₂ of the transitions between bands has local peaks of 37 at 1.6 eV and 20 at 4.4 eV. For light polarised in the direction in which the crystal conducts best, the ε₂ of the transitions between bands is already over 1 at 0.3 eV, the lowest energy that is looked at, so no onset is given. A clear window, in which it stays under 1 just above the plasmon, is looked for only where the plasmon lies under 5 eV.", "At 633 nm, by axis, ε is −1.3 + 32i along b, 0.43 + 31i at 8° from a and 5.2 + 23i nearly perpendicular to the ab plane. Depending on the polarisation, the reflectance runs from 52 to 62%, a contrast of 10 points.", "The absorption of a small sphere of it in water has no strong, clear peak between 0.5 and 5 eV, but rises to 36 μm² per μm³ by 5 eV. The sphere's plasmon needs ε₁ near −3.5 and a small ε₂.", "From 1.87 eV to 3.59 eV, ε₁ is negative for one polarisation and positive for another, and that is the widest of several such stretches. But to count as hyperbolic it has to be larger in size than ε₂ in both, and no such range is 0.05 eV wide. Within that stretch it comes nearest at 3.28 eV, where ε is −2.1 + 17i along b and 3.5 + 17i along c."]}, "run_times": {"this_property": ["r²SCAN single point with independent-particle optics (4 atoms, 720 k-points, 360-point k-mesh for the optics, 66 bands, k·p interpolation between the k-points): 30 s on 4 vCPUs (AMD EPYC)."]}}